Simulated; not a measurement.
{"formula": "Ti4PdAl", "space_group": "P4/mmm", "property": "optical response and colour of a metal", "method": {"name": "r²SCAN", "program": "dft", "known_error": "In our tests on 21 metals, its reflectance near 633 nm missed the measured one by 4 percentage points in the median, but by 19 to 28 in copper, TiN and AuAl₂, and in an earlier test by 38 in VN."}, "notes": ["The spectrum is that of independent particles, without local fields or spin–orbit coupling. The free electrons' damping isn't calculated, but taken as 0.1 eV. The transitions between bands are smeared by 0.1 eV, and their lifetimes, which would smooth peaks and dips, are left out.", "A reflectance is a flat surface's at normal incidence, and the colour is that of its mirror reflection in daylight. They and ε are means over polarisations. The film is free-standing and has that mean ε, and the sunlight is AM1.5G. The sphere is far smaller than the wavelength, and a value for a range is a mean over photon energy. The dip is the lowest clear local minimum from 390 to 750 nm, and its place is only rough.", "The lowest plasmon is taken as the first energy at which ε₁ rises through zero with an ε₂ under 2, or under 5 if that zero is sharp. The strongest peak of energy loss can lie far higher. Over 8 eV ε₁ often grazes zero, so the plasmon can be many eV wide, and another zero could have counted. Its energy hasn't been tested against measurement."], "values": {"unscreened_plasma_energy_of_free_electrons_eV": 3.97, "least_unscreened_plasma_energy_over_polarisations_eV": 2.63, "polarisation_of_plasmon_and_onset": "across c", "lowest_plasmon_eV": 15.7, "interband_onset_eV": null, "reflectance_percent": {"450 nm": 53, "550 nm": 60, "633 nm": 62, "650 nm": 62}, "permittivity_at_633_nm": {"ε1": -5.7, "ε2": 27}, "dip_in_reflectance": {"wavelength_nm": 410, "reflectance_percent": 45}, "interband_ε2": {"0.5 eV": 39, "0.75 eV": 32, "1 eV": 38, "1.25 eV": 36, "1.5 eV": 40, "2 eV": 26, "3 eV": 12, "5 eV": 6.6}, "plasmonic_quality_−ε1/ε2_at_633_nm": 0.21, "colour_CIELAB": {"L*": 82, "a*": -2, "b*": 7, "C*": 8}, "sunlight_absorbed_by_an_opaque_piece_percent": 40, "daylight_through_a_10_nm_film_percent": 20, "width_of_hyperbolic_range_eV": 0.0, "absorption_of_a_small_sphere_in_water_um2_per_um3": {"400 to 700 nm": 15, "700 to 1350 nm": 3.6}, "mean_interband_ε2_from_800_to_2500_nm": 36}, "structure": {"cell": {"a": 3.115, "c": 10.03}, "sites": [["Ti", "2g", 0, 0, 0.3325], ["Ti", "2h", 0.5, 0.5, 0.1633], ["Pd", "1a", 0, 0, 0], ["Al", "1d", 0.5, 0.5, 0.5]], "relaxed_in": "r²SCAN", "starting_structure": "a calculated one from the Alexandria database"}, "ground_state": {"method": "r²SCAN", "program": "dft", "energy_above_hull_meV_per_atom": 28, "magnetic_order": "none"}, "notes_on_the_results": {"notes": ["The free electrons' plasma energy is 3.97 eV (4.5 across c and 2.6 along c). The plasmon is given for light polarised across c, where the crystal conducts best. That polarisation's ε₁ first rises through zero at 0.75 eV, but with an ε₂ of 37 that is too damped to count as a plasmon. The lowest zero that is sharp, or has little loss, is the plasmon at 15.70 eV.", "Up to 8 eV, the mean ε₂ of the transitions between bands has a local peak of 40 at 1.5 eV. For light polarised across c, the ε₂ of the transitions between bands is already over 1 at 0.3 eV, the lowest energy that is looked at, so no onset is given. A clear window, in which it stays under 1 just above the plasmon, is looked for only where the plasmon lies under 5 eV.", "At 633 nm, depending on the polarisation, it reflects 65% across c and 56% along c, a contrast of 9 points.", "The absorption of a small sphere of it in water has no strong, clear peak between 0.5 and 5 eV, but rises to 80 μm² per μm³ by 5 eV. The sphere's plasmon needs ε₁ near −3.5 and a small ε₂.", "From 3.14 eV to 3.60 eV, ε₁ is negative for one polarisation and positive for another, and that is the widest of several such stretches. But to count as hyperbolic it has to be larger in size than ε₂ in both, and no such range is 0.05 eV wide. Within that stretch it comes nearest at 3.46 eV, where ε is −2.2 + 11i across c and 2.8 + 14i along c."]}, "run_times": {"this_property": ["r²SCAN single point with independent-particle optics (6 atoms, 588 k-points, 147-point k-mesh for the optics, 91 bands, k·p interpolation between the k-points): 40 s on 4 vCPUs (AMD EPYC)."]}}